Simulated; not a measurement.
{"material": "Fm-3m LaSb(100) on I4/mmm NbGa₃(101)", "family": "joints between two conductors", "design": {"substrate": "NbGa3", "film": "LaSb", "fit": 1}, "method": "One abrupt interface between two stoichiometric slabs in vacuum, at 0 K, with the film strained to the substrate. Indices are on the axes of each space group's standard setting. Each crystal was relaxed beforehand in r²SCAN+rVV10 in VASP. The learned potential PET-MAD ranked its faces and endings, and with D3 chose the arrangement, and but for magnetic metals and some other magnets set the film's thinning and inner displacements and each slab's far face, which DFT holds as they are. r²SCAN+rVV10 in our DFT code (PAW, 480 eV, dipole correction) relaxed up to 6 Å on each side of the interface, and the same atoms of each slab alone, for up to three pairs of endings. The values are those of the pair with the highest work of separation less the cost of its two cuts, which is the potential's less what the bare slabs gain in DFT.", "check_against_measurements": {"summary": "The works were compared with published values for 30 pairs. The 6 pairs of solid elements, whose values rest on estimated surface energies, were 0.27 J/m² off (root mean square), but the 24 of a metal on a carbide, nitride or boride, mostly measured as liquid drops and then raised by 28% (the median by which the solid metals' calculated surface energies exceed their liquids' measured surface tensions), were 1.3 J/m² too high on average, and their differences hardly beat predicting none (1.15 against 1.26 J/m²). The work functions of 41 faces, nearly all of elements, were 0.31 eV off, and 0.11 eV too low on average. Works between other compounds, and the distance, are unchecked. About a fifth of the library was added after this comparison: most of its magnets, ordered alloys and semimetals, every crystal of over 24 atoms, and those with Pr, Nd or a noble gas.", "properties": {"work of separation": {"bar": "missed, with an error in a change of 1.18 J/m², against a bar of 0.45 and 1.44 for predicting no change", "least_change_taken_as_resolved": "1.45 J/m²"}, "contact potential": {"bar": "missed, with an error in a change of 0.41 eV, against a bar of 0.30 and 0.82 for predicting no change", "least_change_taken_as_resolved": "0.45 eV"}}}, "warnings": ["Nothing tests how far the two crystals would react in time, or whether this interface could be grown. Other faces, endings or oxygen contents can give very different values."], "caution": "Some of these results are doubtful; see the notes after them.", "substrate": {"formula": "NbGa3", "space_group": "I4/mmm", "lattice_lengths_A": [3.779, 3.779, 8.69], "face": "(101)", "cells_in_the_ending": 1, "outer_planes_before_relaxing": "Ga, Nb at 0.9 Å, Ga at 1.7 Å, Ga at 2.6 Å", "on_the_relaxed_bare_face": "each element's outermost atom lies at a depth of 0.0 Å for Ga and 0.9 Å for Nb", "bare_work_function_eV": 4.58}, "film": {"formula": "LaSb", "space_group": "Fm-3m", "lattice_lengths_A": [6.539, 6.539, 6.539], "face": "(100)", "cells_in_the_ending": 1, "outer_planes_before_relaxing": "LaSb, LaSb at 3.3 Å", "on_the_relaxed_bare_face": "each element's outermost atom lies at a depth of 0.0 Å for Sb and 0.1 Å for La", "note": "The lattice lengths are the unstrained crystal's, and the bare levels the strained film's.", "bare_work_function_eV": 3.98}, "fit": "4 cells of LaSb(100) on 5 of NbGa₃(101), with [01-1] along [10-1], in 89.5 Å² and 112 atoms; the film is strained by +2.5% and +2.2% in the plane and −0.4% along its normal", "values": {"work_of_separation_J_per_m2": 1.76, "shortest_distance_across_A": 2.56, "contact_potential_eV": -0.6}, "standard_errors": {"contact_potential_eV": 0.07}, "definitions": {"work_of_separation_J_per_m2": "The energy to part the interface into two relaxed slabs, with the film still strained.", "shortest_distance_across_A": "The shortest distance between an atom of the substrate and one of the film.", "contact_potential_eV": "The film's work function less the substrate's, on the bare faces that join.", "standard_errors": "Rough allowances for tied endings, a field in a slab, charge in r²SCAN's bands or a semimetal's gap on the k-mesh. They aren't statistical, and leave out the method's own error."}, "search": ["the learned potential PET-MAD, with D3's dispersion, relaxed 32 placings of 2 pairs of endings, and has a work of separation of 1.80 J/m² for this one", "NbGa₃ ends, before relaxing and in one cell of its face, in Ga, Nb at 0.9 Å, Ga at 1.7 Å, Ga at 2.6 Å", "LaSb ends, before relaxing and in one cell of its face, in LaSb, LaSb at 3.3 Å"], "other_endings": ["in the same DFT with NbGa₃ ending in Ga, Ga at 0.9 Å, Nb at 1.7 Å, Ga at 2.6 Å, which ranks 0.47 J/m² behind: contact potential −0.31 eV and work of separation 1.28 J/m², with a bare work function of 4.29 eV for NbGa₃ and Sb–Ga nearest across (its joined cell's furthest atom, of Ga, moved 0.63 Å)"], "bonding": "shortest distance across 2.56 Å (Sb–Ga, the film's atom first); contacts within 1.17 times their covalent radii and 0.7 Å of both atoms' shortest: Sb–Ga 5.6 per nm² at 2.56–2.78 Å, La–Ga 8.9 per nm² at 2.97–3.55 Å, Sb–Nb 5.6 per nm² at 3.07–3.10 Å, La–Nb 4.5 per nm² at 3.36–3.49 Å", "structure": {"cell_A": [[0.0, 9.476, 0.0], [-9.447, 4.738, 0.0], [0.0, 0.0, 38.4]], "symbols": "Ga Ga Nb Ga Ga Ga Nb Ga Ga Ga Nb Ga Ga Ga Nb Ga Ga Ga Nb Ga Ga Ga Nb Ga Ga Ga Nb Ga Ga Ga Nb Ga Ga Ga Nb Ga Ga Ga Nb Ga Ga Ga Nb Ga Ga Ga Nb Ga Ga Ga Nb Ga Ga Ga Nb Ga Ga Ga Nb Ga Ga Ga Nb Ga Ga Ga Nb Ga Ga Ga Nb Ga Ga Ga Nb Ga Ga Ga Nb Ga La Sb La Sb La Sb La Sb La Sb La Sb La Sb La Sb La Sb La Sb La Sb La Sb La Sb La Sb La Sb La Sb", "substrate_atoms": 80, "positions_from_the_learned_potential_A": [[-5.66, 3.71, 6.92], [-3.78, 2.05, 7.57], [-5.67, 9.68, 8.53], [-5.67, 2.94, 9.46], [-3.78, 10.43, 10.25], [-3.78, 3.71, 11.15], [-5.67, 11.2, 12.02], [-5.67, 4.47, 12.88], [-3.78, 2.48, 13.75], [-5.68, 9.97, 14.62], [-5.69, 3.24, 15.46], [-3.78, 10.71, 16.32], [-3.78, 3.94, 17.14], [-5.73, 11.36, 18.1], [-7.58, 9.45, 18.93], [-3.78, 2.57, 19.51], [-3.77, 8.45, 6.92], [-1.89, 6.79, 7.57], [-3.78, 4.94, 8.53], [-3.78, 7.68, 9.46], [-1.89, 5.69, 10.25], [-1.89, 8.45, 11.15], [-3.78, 6.46, 12.02], [-3.78, 9.21, 12.88], [-1.89, 7.22, 13.75], [-3.78, 5.23, 14.61], [-3.78, 7.98, 15.45], [-1.87, 5.98, 16.35], [-1.87, 8.7, 17.19], [-3.78, 6.66, 18.05], [-5.56, 4.68, 18.88], [-2.0, 7.56, 19.64], [-1.88, 3.71, 6.92], [-9.45, 6.79, 7.57], [-1.89, 9.68, 8.53], [-1.89, 2.94, 9.46], [-9.45, 5.69, 10.25], [-0.0, 3.71, 11.15], [-1.89, 1.72, 12.02], [-1.89, 4.47, 12.88], [-0.0, 2.48, 13.75], [-1.88, 9.97, 14.62], [-1.86, 3.24, 15.46], [-9.4, 5.97, 16.35], [-9.45, 8.7, 17.24], [-1.83, 1.88, 18.1], [-3.78, 9.44, 18.85], [-9.42, 7.56, 19.71], [-9.44, 13.19, 6.92], [-7.56, 11.53, 7.57], [-9.45, 9.68, 8.53], [-9.45, 12.41, 9.46], [-7.56, 10.43, 10.25], [-7.56, 13.19, 11.15], [-0.0, 6.46, 12.02], [-0.0, 9.21, 12.88], [-7.56, 11.95, 13.75], [-0.0, 5.23, 14.61], [-9.44, 12.72, 15.47], [-7.6, 10.71, 16.35], [-7.56, 3.96, 17.24], [-0.02, 6.63, 18.21], [-1.99, 4.68, 18.89], [-7.58, 12.3, 19.71], [-7.55, 8.45, 6.92], [-5.67, 6.79, 7.57], [-7.56, 4.94, 8.53], [-7.56, 7.68, 9.46], [-5.67, 5.69, 10.25], [-5.67, 8.45, 11.15], [-7.56, 6.46, 12.02], [-7.56, 9.21, 12.88], [-5.67, 7.22, 13.75], [-7.56, 5.23, 14.61], [-7.57, 7.98, 15.47], [-5.68, 5.98, 16.35], [-5.68, 8.71, 17.19], [-7.54, 6.63, 18.21], [-9.43, 14.18, 18.93], [-5.56, 7.56, 19.64], [-8.5, 13.17, 31.31], [-6.14, 10.79, 31.48], [-6.13, 10.79, 28.22], [-8.51, 13.16, 28.17], [-8.53, 13.16, 25.01], [-6.12, 10.83, 24.9], [-5.81, 10.82, 21.62], [-8.94, 13.32, 21.83], [-8.5, 8.43, 31.31], [-6.14, 6.06, 31.48], [-6.13, 6.06, 28.22], [-8.51, 8.42, 28.17], [-8.47, 8.42, 25.01], [-6.14, 6.04, 25.01], [-6.57, 5.85, 21.87], [-8.08, 8.58, 21.83], [-3.77, 3.69, 31.31], [-1.42, 1.32, 31.48], [-1.41, 1.32, 28.22], [-3.78, 3.69, 28.17], [-3.78, 3.71, 24.96], [-1.45, 1.36, 24.91], [-1.75, 1.35, 21.61], [-3.78, 4.33, 21.4], [-3.77, 8.43, 31.31], [-1.42, 6.06, 31.48], [-1.41, 6.06, 28.22], [-3.78, 8.42, 28.17], [-3.78, 8.42, 24.96], [-1.43, 6.04, 25.01], [-0.99, 5.86, 21.88], [-3.79, 8.26, 21.7]], "relaxed_positions_A": [[-5.66, 3.71, 6.92], [-3.78, 2.05, 7.57], [-5.67, 9.68, 8.53], [-5.67, 2.94, 9.46], [-3.78, 10.43, 10.25], [-3.78, 3.71, 11.15], [-5.67, 11.2, 12.02], [-5.67, 4.47, 12.88], [-3.78, 2.48, 13.75], [-5.68, 9.97, 14.64], [-5.69, 3.24, 15.47], [-3.78, 10.71, 16.34], [-3.78, 3.93, 17.16], [-5.73, 11.34, 18.14], [-7.58, 9.41, 18.96], [-3.78, 2.53, 19.53], [-3.77, 8.45, 6.92], [-1.89, 6.79, 7.57], [-3.78, 4.94, 8.53], [-3.78, 7.68, 9.46], [-1.89, 5.69, 10.25], [-1.89, 8.45, 11.15], [-3.78, 6.46, 12.02], [-3.78, 9.21, 12.88], [-1.89, 7.22, 13.75], [-3.78, 5.24, 14.64], [-3.78, 7.99, 15.45], [-1.86, 5.98, 16.37], [-1.86, 8.69, 17.21], [-3.78, 6.63, 18.05], [-5.55, 4.66, 18.9], [-2.03, 7.53, 19.66], [-1.88, 3.71, 6.92], [-9.45, 6.79, 7.57], [-1.89, 9.68, 8.53], [-1.89, 2.94, 9.46], [-9.45, 5.69, 10.25], [-0.0, 3.71, 11.15], [-1.89, 1.72, 12.02], [-1.89, 4.47, 12.88], [0.0, 2.48, 13.75], [-1.88, 9.97, 14.64], [-1.87, 3.24, 15.47], [-9.4, 5.98, 16.38], [-9.45, 8.68, 17.27], [-1.84, 1.86, 18.14], [-3.78, 9.41, 18.84], [-9.42, 7.52, 19.73], [-9.44, 13.19, 6.92], [-7.56, 11.53, 7.57], [-9.45, 9.68, 8.53], [-9.45, 12.41, 9.46], [-7.56, 10.43, 10.25], [-7.56, 13.19, 11.15], [0.0, 6.46, 12.02], [0.0, 9.21, 12.88], [-7.56, 11.95, 13.75], [-0.0, 5.23, 14.63], [-9.44, 12.72, 15.47], [-7.61, 10.71, 16.38], [-7.56, 3.94, 17.27], [-0.03, 6.61, 18.27], [-2.01, 4.65, 18.9], [-7.59, 12.26, 19.73], [-7.55, 8.45, 6.92], [-5.67, 6.79, 7.57], [-7.56, 4.94, 8.53], [-7.56, 7.68, 9.46], [-5.67, 5.69, 10.25], [-5.67, 8.45, 11.15], [-7.56, 6.46, 12.02], [-7.56, 9.21, 12.88], [-5.67, 7.22, 13.75], [-7.56, 5.23, 14.63], [-7.57, 7.98, 15.47], [-5.7, 5.98, 16.37], [-5.7, 8.68, 17.21], [-7.54, 6.61, 18.27], [-9.42, 14.15, 18.96], [-5.53, 7.53, 19.66], [-8.5, 13.15, 31.35], [-6.15, 10.78, 31.51], [-6.14, 10.78, 28.26], [-8.51, 13.14, 28.21], [-8.53, 13.12, 25.02], [-6.11, 10.8, 24.96], [-5.82, 10.79, 21.64], [-8.9, 13.28, 21.86], [-8.5, 8.41, 31.35], [-6.15, 6.04, 31.51], [-6.14, 6.04, 28.26], [-8.51, 8.41, 28.21], [-8.48, 8.39, 25.02], [-6.13, 5.99, 25.04], [-6.6, 5.85, 21.87], [-8.11, 8.55, 21.87], [-3.78, 3.68, 31.35], [-1.42, 1.3, 31.51], [-1.41, 1.3, 28.26], [-3.79, 3.67, 28.21], [-3.78, 3.67, 24.99], [-1.45, 1.32, 24.96], [-1.75, 1.32, 21.64], [-3.78, 4.28, 21.41], [-3.78, 8.41, 31.35], [-1.42, 6.04, 31.51], [-1.41, 6.04, 28.26], [-3.79, 8.41, 28.21], [-3.78, 8.38, 24.97], [-1.43, 6.0, 25.04], [-0.97, 5.85, 21.87], [-3.78, 8.22, 21.7]], "largest_force_eV_per_A": 0.016}, "notes_on_the_results": {"warnings": ["LaSb has few states at its Fermi level, which its faces, strain or doping can therefore move, and it's calculated without spin–orbit coupling. On this k-mesh its slab shows a gap of 0.14 eV, within which that level is unsure, and the standard errors allow half of it."]}, "run_times": ["structure search with the learned potential PET-MAD and D3 (112 atoms): 212 s on 16 vCPUs (AMD EPYC).", "r²SCAN+rVV10 relaxation of a slab in our DFT code, 5 runs (32 to 112 atoms): 31 to 205 s each on 16 vCPUs (AMD EPYC, Intel Xeon).", "r²SCAN+rVV10 single point of a slab in our DFT code, 4 runs (80 to 112 atoms): 127 to 725 s each on 60 vCPUs (AMD EPYC, Intel Xeon).", "r²SCAN+rVV10 single point of a slab in our DFT code (32 atoms): 124 s on 16 vCPUs (AMD EPYC)."]}